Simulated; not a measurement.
{"subject": "A step of wet etching: the Si–N bond of Si(OH)₃–NH₂, attacked in water by HF with acetic acid, with 3 further water molecules", "context": "The cluster is a free molecule that stands for one site of silicon nitride, with no lattice to hold it. The etchant is met in HF diluted with acetic acid. Clusters and etchants are crossed systematically, so this needn't be a workable etch, and one step's rate isn't a film's etch rate.", "cluster_smiles": "O[Si:1](O)(O)[NH2:2]", "etchant_smiles": "[FH:3].CC(O)=O", "numbered_atoms": "1 is the centre, 2 leaves it, and 3 or an atom like it attacks. Protons on N, O, S and halogens are free to move, so the names are of the starting forms.", "total_charge": 0, "method": {"search": "A learned potential (OrbMol-v2), with a correction for the solvent that we fitted to DFT, searched at random for the complexes, intermediates and saddles, with protons passing directly or by way of the other molecules. It kept only paths on which the named etchant breaks the named bond, though a water may bind the centre too, and which leave the cluster's other bonds whole. So an attack by another of the molecules, on another bond or on a capping group may be faster. Most of that search ran on a quicker network that we taught to copy the potential, which then refined the lowest. All structures are closed shells, so no path by way of radicals, or of the solid's own electrons and holes, was searched.", "structures_and_vibrations": "B3LYP-D4 in PySCF, in a C-PCM continuum of water with SMD's radii (but at least 2 Å for metals), then converged the lowest candidates, followed each saddle downhill to both its ends by relaxations in short steps, and gave the vibrations, by differences of its forces. Its basis is def2-SVP on H to F, and def2-TZVP on heavier atoms without the main groups' f functions, with diffuse functions on N, chalcogens and halogens. Every structure, vibration and energy here is from DFT or beyond. ", "energies": "Final energies are single points by PySCF, in the def2-TZVPD basis with density fitting, in SMD's continuum of water at 25 °C, with SMD18's radii for Br and I and at least 2 Å for each metal. Elements past Kr have def2's scalar-relativistic core potentials, and there is no other relativity, no spin–orbit coupling and no counterpoise correction. The second continuum is C-PCM, with 1.2 times the van der Waals radii (1.32 Å for H, and at least 2.4 Å for metals) and no surface tensions. The values in a vacuum are on the same structures. There most ions with two or more negative charges don't bind their last electrons, which only the basis holds in. CCSD(T) is a composite estimate of its basis limit in a vacuum, with ωB97M-V's solvation energy added: Hartree–Fock in quadruple zeta, MP2's correlation extrapolated from triple and quadruple zeta (both by PySCF), and Psi4's DLPNO-CCSD(T) less its local MP2 in triple zeta, with its normal cut-offs, but for a tight one on pairs and looser ones on triples. The bases are jun-cc-pV(n+d)Z for H, B to F and Al to Cl, cc-pwCVnZ for the d block, and aug-cc-pwCVnZ less its highest diffuse shell for the heavier p block, with core potentials from Cu on. The d block's outer cores and the heavier p block's d shells are correlated, and other cores are frozen. On 14 small reactions of ours, the local approximation was 0.014 eV (0.6% of their mean size) from canonical CCSD(T) on average, and at most 0.04 eV (3%), and bound every complex a little too weakly.", "charges_and_bond_orders": "Charges, Wiberg's bond orders (both in intrinsic atomic orbitals) and frontier levels are ωB97M-V's in SMD. Atoms are numbered by their lines in that point's own structure, and angles are in degrees.", "free_energies": "A free energy adds to each method's energy the zero-point and thermal terms of a rigid rotor and harmonic oscillator, with Grimme's free-rotor entropy for soft modes, at 1 mol/L. Each state is the lowest arrangement that was found for it, with no symmetry number or entropy of conformers, so values are for one bond. Changes of conformer and of hydrogen bonds, the moves of protons away from an intermediate's centre or within the reactants' and products' complexes, and a metal's uptake of water are all taken to be fast.", "barriers_and_rates": "The barrier is the largest rise in free energy along the path, from the separate reactants, their complex, or any intermediate that is reached before that rise's top. B3LYP-D4, with estimated thermal terms, judges which minima off the path are so reached. But where such a minimum seemed deep enough to raise the barrier, and its way in lay within about 30 kJ/mol of that top, ωB97M-V at 25 °C settles it for all methods. Every method's barrier is along the path that is lowest by ωB97M-V, which needn't be its own lowest. Rates are Eyring's, with no tunnelling or recrossing. The continuum is that of pure water at 25 °C at every temperature, which is a rough stand-in for a hot or concentrated bath, and its own entropy is counted in the energy. Bringing molecules together costs a gas's entropy here, so a barrier from the separate reactants probably grows too fast with temperature, by roughly 15 kJ/mol in 100 K, and these rates give no reliable activation energy."}, "known_errors": "These calculations missed their check against measurements, in every method. On 31 measured rates of molecules in water, ωB97M-V's barriers are 13 kJ/mol (17%) off on average, which is over a hundredfold in rate. It orders 49 of 53 clearly different pairs of molecules' rates rightly, but its differences are about as far off as the measured ones are large. Against 19 etch rates of Si, Ge and their compounds, each taken as one site's barrier, it's 27 kJ/mol (30%) off, and orders only 16 of 21 clear pairs rightly, so it doesn't predict selectivities. Its 22 activation energies are 30 kJ/mol (51%) too low on average. No molecule tested an oxidation, fluoride's attack on Si, or any bond of Si or Ge but Si–O, and nothing tested HfO₂, ZrO₂, a low-k film or any III–V compound but AlN. For Si–N bonds, ωB97M-V's barriers are 38 kJ/mol (40%) too low on average against six etch rates of silicon nitride, and they wrongly make it faster than silica in dilute HF. In our own tests, three new searches in place of the one, with an earlier and less thorough way of following them up, moved 102 barriers by 4 kJ/mol (6%) on average, 13 of them by over 10, and by at most 26. Converging and vibrating the structures again in a triple-zeta basis on every atom moved 21 smaller cases' barriers by 1.2 kJ/mol (1.4%) on average, and by at most 4. The forces leave out the grid's response. Adding it, on a finer grid, moved 34 structures' free energies by 0.3 kJ/mol on average (0.4% of a typical barrier), and by at most 3.", "separate_reactants": {"about": "The zero of every level is the cluster alone at 1 mol/L, and the etchant together with its waters at 1 mol/L, each in the continuum. That leaves out the coming together of C₂H₄O₂ and HF from a dilute bath, whose free energy is +5 kJ/mol by ωB97M-V at 1 mol/L, from three waters round each.", "cluster": {"centre": "Si2", "centre's_charge": 1.91, "centre's_neighbours": [{"atoms": "Si2–N1", "group": "NH₂, which leaves", "length_ang": 1.694, "bond_order": 0.83, "charge": -1.07, "hydrogen_bonds_accepted": 0}, {"atoms": "Si2–O3", "group": "OH", "length_ang": 1.649, "bond_order": 0.73, "charge": -0.92, "hydrogen_bonds_accepted": 0, "angle_from_the_leaving_atom": 118}, {"atoms": "Si2–O4", "group": "OH", "length_ang": 1.646, "bond_order": 0.74, "charge": -0.92, "hydrogen_bonds_accepted": 0, "angle_from_the_leaving_atom": 104}, {"atoms": "Si2–O5", "group": "OH", "length_ang": 1.644, "bond_order": 0.73, "charge": -0.92, "hydrogen_bonds_accepted": 0, "angle_from_the_leaving_atom": 111}], "highest_filled_eV": -10.012, "lowest_empty_eV": 0.642}, "etchant_with_its_waters": {"molecules": "C₂H₄O₂ + HF + 3 H₂O", "highest_filled_eV": -10.749}}, "mechanism": "associative: the centre takes a new group, and the bond breaks afterwards", "lowest_path_found": [{"point": "the reactants' complex", "molecules": "SiH₆NO₃⁺ + C₂H₄O₂ + F⁻ + 3 H₂O", "free_energy_at_25_C_kJ_per_mol": {"ωB97M-V": -9.9, "PBE0-D3(BJ)": -17.2, "r²SCAN-D4": -21.0, "LC-ωPBE-D3(BJ)": -13.0, "ωB97M-V in C-PCM": -9.8}, "energy_without_thermal_terms_by_ωB97M-V_kJ_per_mol": -74.2, "centre": "Si2", "centre's_charge": 1.93, "centre's_neighbours": [{"atoms": "Si2–N5", "group": "NH₃, which leaves", "length_ang": 1.825, "bond_order": 0.54, "charge": -0.81, "hydrogen_bonds_accepted": 0}, {"atoms": "Si2–O1", "group": "OH", "length_ang": 1.615, "bond_order": 0.81, "charge": -0.94, "hydrogen_bonds_accepted": 0, "angle_from_the_leaving_atom": 106}, {"atoms": "Si2–O3", "group": "OH", "length_ang": 1.609, "bond_order": 0.83, "charge": -0.93, "hydrogen_bonds_accepted": 0, "angle_from_the_leaving_atom": 104}, {"atoms": "Si2–O4", "group": "OH", "length_ang": 1.618, "bond_order": 0.8, "charge": -0.93, "hydrogen_bonds_accepted": 0, "angle_from_the_leaving_atom": 103}]}, {"point": "saddle 1", "what": "Between the two ends of its descents, Si2–F6 forms.", "unstable_mode_per_cm": "66i", "that_mode_mostly_changes": ["Si2–F6"], "free_energy_at_25_C_kJ_per_mol": {"ωB97M-V": 1.8, "PBE0-D3(BJ)": 0.4, "r²SCAN-D4": -6.8, "LC-ωPBE-D3(BJ)": 1.7, "ωB97M-V in C-PCM": 1.5}, "energy_without_thermal_terms_by_ωB97M-V_kJ_per_mol": -63.5, "centre": "Si2", "centre's_charge": 1.91, "centre's_neighbours": [{"atoms": "Si2–N5", "group": "NH₃, which leaves", "length_ang": 1.834, "bond_order": 0.55, "charge": -0.8, "hydrogen_bonds_accepted": 0}, {"atoms": "Si2–O1", "group": "OH", "length_ang": 1.621, "bond_order": 0.77, "charge": -0.91, "hydrogen_bonds_accepted": 1, "angle_from_the_leaving_atom": 100}, {"atoms": "Si2–O3", "group": "OH", "length_ang": 1.633, "bond_order": 0.77, "charge": -0.91, "hydrogen_bonds_accepted": 0, "angle_from_the_leaving_atom": 99}, {"atoms": "Si2–O4", "group": "OH", "length_ang": 1.617, "bond_order": 0.81, "charge": -0.93, "hydrogen_bonds_accepted": 0, "angle_from_the_leaving_atom": 98}, {"atoms": "Si2–F6", "group": "F", "length_ang": 2.534, "bond_order": 0.12, "charge": -0.65, "hydrogen_bonds_accepted": 2, "angle_from_the_leaving_atom": 173}]}, {"point": "intermediate 1", "what": "an adduct", "molecules": "SiH₆NO₃F + C₂H₄O₂ + 3 H₂O", "free_energy_at_25_C_kJ_per_mol": {"ωB97M-V": -47.4, "PBE0-D3(BJ)": -44.2, "r²SCAN-D4": -49.9, "LC-ωPBE-D3(BJ)": -44.9, "ωB97M-V in C-PCM": -45.9}, "energy_without_thermal_terms_by_ωB97M-V_kJ_per_mol": -125.0, "centre": "Si2", "centre's_charge": 1.91, "centre's_neighbours": [{"atoms": "Si2–N5", "group": "NH₃, which leaves", "length_ang": 1.94, "bond_order": 0.44, "charge": -0.77, "hydrogen_bonds_accepted": 0}, {"atoms": "Si2–O1", "group": "OH", "length_ang": 1.689, "bond_order": 0.66, "charge": -0.87, "hydrogen_bonds_accepted": 1, "angle_from_the_leaving_atom": 86}, {"atoms": "Si2–O3", "group": "OH", "length_ang": 1.668, "bond_order": 0.71, "charge": -0.92, "hydrogen_bonds_accepted": 0, "angle_from_the_leaving_atom": 87}, {"atoms": "Si2–O4", "group": "OH", "length_ang": 1.661, "bond_order": 0.71, "charge": -0.91, "hydrogen_bonds_accepted": 1, "angle_from_the_leaving_atom": 88}, {"atoms": "Si2–F6", "group": "F", "length_ang": 1.709, "bond_order": 0.51, "charge": -0.65, "hydrogen_bonds_accepted": 0, "angle_from_the_leaving_atom": 178}]}, {"point": "saddle 2", "what": "Between the two ends of its descents, Si2–N5 breaks.", "unstable_mode_per_cm": "91i", "that_mode_mostly_changes": ["Si2–N5"], "free_energy_at_25_C_kJ_per_mol": {"ωB97M-V": -33.8, "PBE0-D3(BJ)": -28.1, "r²SCAN-D4": -37.0, "LC-ωPBE-D3(BJ)": -25.4, "ωB97M-V in C-PCM": -29.6}, "energy_without_thermal_terms_by_ωB97M-V_kJ_per_mol": -97.0, "centre": "Si2", "centre's_charge": 1.97, "centre's_neighbours": [{"atoms": "Si2–N5", "group": "NH₃, which leaves", "length_ang": 2.791, "bond_order": 0.11, "charge": -0.84, "hydrogen_bonds_accepted": 0}, {"atoms": "Si2–O1", "group": "OH", "length_ang": 1.632, "bond_order": 0.74, "charge": -0.9, "hydrogen_bonds_accepted": 1, "angle_from_the_leaving_atom": 82}, {"atoms": "Si2–O3", "group": "OH", "length_ang": 1.616, "bond_order": 0.8, "charge": -0.94, "hydrogen_bonds_accepted": 0, "angle_from_the_leaving_atom": 81}, {"atoms": "Si2–O4", "group": "OH", "length_ang": 1.641, "bond_order": 0.74, "charge": -0.92, "hydrogen_bonds_accepted": 0, "angle_from_the_leaving_atom": 77}, {"atoms": "Si2–F6", "group": "F", "length_ang": 1.627, "bond_order": 0.58, "charge": -0.61, "hydrogen_bonds_accepted": 0, "angle_from_the_leaving_atom": 175}], "other_imaginary_modes_counted_as_real_per_cm": ["14i"]}, {"point": "the products' complex", "molecules": "SiH₃O₃F + C₂H₃O₂⁻ + NH₄⁺ + 3 H₂O", "free_energy_at_25_C_kJ_per_mol": {"ωB97M-V": -77.3, "PBE0-D3(BJ)": -82.8, "r²SCAN-D4": -88.6, "LC-ωPBE-D3(BJ)": -75.0, "ωB97M-V in C-PCM": -75.7}, "energy_without_thermal_terms_by_ωB97M-V_kJ_per_mol": -149.2, "centre": "Si2", "centre's_charge": 1.99, "centre's_neighbours": [{"atoms": "Si2–N5", "group": "NH₄, which leaves", "length_ang": 3.776, "bond_order": 0, "charge": -0.61, "hydrogen_bonds_accepted": 0}, {"atoms": "Si2–O1", "group": "OH", "length_ang": 1.622, "bond_order": 0.78, "charge": -0.95, "hydrogen_bonds_accepted": 0}, {"atoms": "Si2–O3", "group": "OH", "length_ang": 1.63, "bond_order": 0.76, "charge": -0.93, "hydrogen_bonds_accepted": 1}, {"atoms": "Si2–O4", "group": "OH", "length_ang": 1.623, "bond_order": 0.78, "charge": -0.95, "hydrogen_bonds_accepted": 0}, {"atoms": "Si2–F6", "group": "F", "length_ang": 1.609, "bond_order": 0.62, "charge": -0.59, "hydrogen_bonds_accepted": 0}]}], "barrier": {"at_25_C_kJ_per_mol": {"ωB97M-V": 13.6, "PBE0-D3(BJ)": 17.6, "r²SCAN-D4": 14.2, "LC-ωPBE-D3(BJ)": 19.5, "ωB97M-V in C-PCM": 16.3}, "range_over_the_methods_kJ_per_mol": 5.9, "that_range_as_percent_of_ωB97M-V's_barrier": 43, "by_ωB97M-V_it_runs": "from intermediate 1 to saddle 2", "its_parts_by_ωB97M-V_kJ_per_mol": {"energy_in_a_vacuum": 61.1, "the_continuum": -33.2, "zero_point_energy": -12.0, "thermal_enthalpy": 2.1, "minus_T_times_entropy": -4.4}, "the_same_rise_by_the_structures'_B3LYP-D4_kJ_per_mol": 12.1}, "rates": [{"celsius": 25, "barrier_by_ωB97M-V_kJ_per_mol": 13.6, "log10_of_the_rate_per_second_with_1_mol_per_L_of_etchant_with_its_parts_together": {"ωB97M-V": 10.4, "PBE0-D3(BJ)": 9.7, "r²SCAN-D4": 10.3, "LC-ωPBE-D3(BJ)": 9.4, "ωB97M-V in C-PCM": 9.9}}, {"celsius": 80, "barrier_by_ωB97M-V_kJ_per_mol": 12.9, "log10_of_the_rate_per_second_with_1_mol_per_L_of_etchant_with_its_parts_together": {"ωB97M-V": 11.0, "PBE0-D3(BJ)": 10.2, "r²SCAN-D4": 10.7, "LC-ωPBE-D3(BJ)": 10.1, "ωB97M-V in C-PCM": 10.6}}], "net_reaction": {"about": "That bond's reaction with the neutral reagent, between separate molecules in the continuum with no explicit water, each at 1 mol/L but for water, which is pure. Against eight measured equilibria, ωB97M-V's net reactions are 28 kJ/mol (109%) too favourable for the four in which HF replaces a borate's OH, and 6 (47%) off on average for the rest. Against the NBS tables (Wagman et al., J. Phys. Chem. Ref. Data 11, Suppl. 2, 1982), ωB97M-V in SMD hydrates a lone HF 14 kJ/mol (43%) too weakly, and a water 4 kJ/mol (16%) too strongly, which by itself makes the side with HF too high.", "smiles": "F + N[Si](O)(O)O >> N + O[Si](O)(O)F", "free_energy_at_25_C_kJ_per_mol": {"ωB97M-V": -78.5, "PBE0-D3(BJ)": -75.1, "r²SCAN-D4": -83.5, "LC-ωPBE-D3(BJ)": -74.2, "CCSD(T)": -80.0, "ωB97M-V in C-PCM": -81.8}, "energy_without_thermal_terms_by_ωB97M-V_kJ_per_mol": -76.3}, "starts_in_the_search": 9217, "series": ["Si–NH₂, with NH₂ or OH on the centre, in which what changes is the number of OH groups on the centre", "Si(OH)₃ bound to N, in which what changes is the group that leaves", "M(OH)₃–NH₂, in which what changes is the element M", "Si(OH)₃–NH₂ with each etchant"], "structures_ang": {"the separate cluster": ["N -0.417 1.092 0.897", "Si 0.075 -0.104 -0.197", "O 1.586 -0.743 -0.027", "O -1.065 -1.280 -0.042", "O 0.206 0.508 -1.717", "H -0.840 0.843 1.788", "H 0.068 1.985 0.951", "H 1.810 -1.150 0.822", "H -0.874 -2.156 -0.409", "H -0.549 1.004 -2.066"], "the reactants' complex": ["O 1.366 0.496 -1.543", "Si 0.032 1.387 -1.354", "O -0.924 1.362 -2.647", "O -0.710 1.149 0.064", "N 0.585 3.123 -1.247", "F 2.577 0.327 0.678", "C 0.035 -3.106 2.590", "C 0.433 -1.862 1.852", "O 1.664 -1.478 2.053", "O -0.350 -1.253 1.109", "O -2.408 -2.150 -0.516", "O -2.709 -0.564 -2.724", "O 2.363 2.944 0.920", "H 1.916 0.365 -0.707", "H -1.625 0.640 -2.709", "H -0.516 0.294 0.534", "H 1.266 3.212 -0.447", "H -0.183 3.784 -1.070", "H 1.063 3.449 -2.097", "H -1.015 -3.354 2.395", "H 0.193 -2.954 3.669", "H 0.685 -3.938 2.277", "H 1.978 -0.674 1.464", "H -1.688 -1.901 0.107", "H -2.224 -3.070 -0.759", "H -3.614 -0.221 -2.671", "H -2.600 -1.136 -1.920", "H 1.929 3.166 1.758", "H 2.481 1.959 0.941"], "saddle 1": ["O -0.102 0.469 -0.649", "Si 1.104 -0.567 -0.968", "O 2.607 -0.134 -0.500", "O 0.721 -2.137 -0.998", "N 1.287 -0.309 -2.774", "F 1.153 -0.844 1.551", "C -0.601 2.908 3.675", "C -0.213 1.868 2.663", "O 0.487 0.874 3.148", "O -0.531 1.950 1.471", "O -2.568 0.024 -1.841", "O -1.174 -0.878 -4.026", "O 0.223 -3.244 1.399", "H -0.193 0.946 0.227", "H 2.720 -0.228 0.463", "H 0.484 -2.626 -0.164", "H 2.023 -0.902 -3.178", "H 1.533 0.661 -3.010", "H 0.399 -0.534 -3.291", "H -1.167 2.431 4.490", "H -1.204 3.697 3.210", "H 0.309 3.341 4.117", "H 0.748 0.162 2.428", "H -1.747 0.260 -1.353", "H -3.020 0.867 -2.000", "H -1.316 -1.834 -4.109", "H -1.774 -0.590 -3.294", "H 0.529 -2.343 1.684", "H -0.718 -3.284 1.629"], "intermediate 1": ["O 2.038 -0.219 -0.256", "Si 1.279 -1.668 -0.676", "O 1.971 -2.664 -1.821", "O -0.261 -1.970 -0.133", "N 0.494 -0.684 -2.152", "F 2.025 -2.489 0.624", "C -0.123 4.146 -0.377", "C 0.189 2.697 -0.604", "O -0.576 1.916 -1.169", "O 1.361 2.322 -0.126", "O -2.239 -0.076 0.043", "O -2.143 -0.399 2.762", "O -0.807 -2.778 2.403", "H 2.635 -0.299 0.504", "H 2.518 -3.373 -1.453", "H -0.350 -2.358 0.775", "H 0.042 0.190 -1.838", "H -0.214 -1.235 -2.646", "H 1.196 -0.417 -2.848", "H 0.742 4.770 -0.645", "H -1.007 4.443 -0.952", "H -0.318 4.296 0.698", "H 1.535 1.336 -0.246", "H -1.570 -0.789 -0.093", "H -1.794 0.718 -0.307", "H -2.243 -0.187 1.798", "H -3.047 -0.482 3.099", "H -0.042 -2.800 2.997", "H -1.292 -1.947 2.637"], "saddle 2": ["O -0.329 -1.534 -1.255", "Si -0.949 -2.528 -0.118", "O -2.349 -2.098 0.565", "O 0.139 -3.318 0.822", "N 0.008 -0.522 1.569", "F -1.406 -3.784 -1.046", "C 1.797 2.866 -0.274", "C 1.549 1.492 -0.817", "O 0.417 1.054 -1.052", "O 2.637 0.791 -1.035", "O -1.890 2.226 -0.115", "O 2.291 -1.568 -2.091", "O -3.068 0.314 1.425", "H -0.098 -0.590 -1.075", "H -2.545 -1.177 0.893", "H 0.568 -2.757 1.485", "H 1.018 -0.359 1.580", "H -0.277 -0.656 2.542", "H 2.455 -0.130 -1.435", "H 2.265 3.477 -1.064", "H 0.857 3.333 0.041", "H 2.505 2.815 0.566", "H -0.417 0.354 1.262", "H -1.642 3.010 0.399", "H -1.038 1.869 -0.459", "H 1.361 -1.786 -1.854", "H 2.836 -2.226 -1.631", "H -4.025 0.396 1.299", "H -2.669 1.035 0.872"], "the products' complex": ["O 0.452 2.299 -1.550", "Si -1.133 1.976 -1.672", "O -1.820 1.672 -0.225", "O -1.464 0.763 -2.698", "N -1.896 -1.184 0.250", "F -1.820 3.291 -2.296", "C 1.811 -2.362 -0.775", "C 1.128 -1.121 -1.311", "O 0.055 -1.272 -1.967", "O 1.661 0.009 -1.079", "O 1.636 0.558 1.583", "O -0.456 2.286 1.946", "O -0.046 -1.492 2.337", "H -2.070 -0.166 0.142", "H -1.330 1.965 0.603", "H -0.895 -0.047 -2.516", "H -1.267 -1.335 1.077", "H -2.779 -1.688 0.373", "H -1.410 -1.513 -0.599", "H 2.307 -2.876 -1.615", "H 2.565 -2.114 -0.018", "H 1.066 -3.055 -0.358", "H 0.991 1.462 -1.404", "H 1.787 0.377 0.622", "H 2.512 0.681 1.978", "H -0.150 3.206 1.957", "H 0.362 1.739 1.848", "H 0.605 -0.774 2.150", "H -0.402 -1.286 3.214"]}, "run_times": ["search by a learned potential (OrbMol-v2) plus a model of solvation (29 atoms): 735 s on 32 vCPUs (Intel Xeon).", "convergence of saddles, with the descents to their ends, by B3LYP-D4 in C-PCM water, in PySCF, 2 runs (29 atoms): 666 to 865 s each on 8 vCPUs (AMD EPYC).", "relaxation of the lowest candidates by B3LYP-D4 in C-PCM water, in PySCF, 3 runs (29 atoms): 432 to 553 s each on 8 vCPUs (AMD EPYC).", "vibrations by B3LYP-D4 in C-PCM water, in PySCF, 5 runs (29 atoms): 481 to 810 s each on 32 vCPUs (AMD EPYC, Intel Xeon).", "search by a learned potential (OrbMol-v2) plus a model of solvation, 4 runs (2 to 10 atoms): 11 to 237 s each on 4 vCPUs (AMD EPYC).", "relaxation of the lowest candidates by B3LYP-D4 in C-PCM water, in PySCF, 5 runs (2 to 19 atoms): 12 to 205 s each on 4 vCPUs (AMD EPYC, Intel Xeon).", "vibrations by B3LYP-D4 in C-PCM water, in PySCF, 4 runs (2 to 10 atoms): 7 to 106 s each on 4 vCPUs (AMD EPYC).", "search by a learned potential (OrbMol-v2) plus a model of solvation (19 atoms): 799 s on 16 vCPUs (AMD EPYC).", "vibrations by B3LYP-D4 in C-PCM water, in PySCF (19 atoms): 214 s on 16 vCPUs (AMD EPYC).", "def2-TZVPD single points in PySCF, in four functionals in SMD water, and in ωB97M-V also in C-PCM and a vacuum, 5 runs (29 atoms): 627 to 1,007 s each on 8 vCPUs (AMD EPYC).", "def2-TZVPD single points in PySCF, in four functionals in SMD water, and in ωB97M-V also in C-PCM and a vacuum, 5 runs (2 to 19 atoms): 11 to 358 s each on 4 vCPUs (AMD EPYC)."]}